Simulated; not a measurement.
{"formula": "NiAuBi3", "space_group": "C2/m", "property": "relaxed structure and formation energy", "method": {"name": "r²SCAN", "program": "dft", "known_error": "On compounds other than oxides and halides in our tests, it missed measured formation enthalpies by 0.06 eV per atom and volumes by 1.6% on average. Its competing phases and elements may have used any of our builds. Put on one zero, their energies agreed within 0.13 meV per atom in nine of ten, but about one magnetic run in fifty ended in another state."}, "notes": ["A learned potential took the relaxation's first steps, and DFT finished it. No distortion of lower symmetry was looked for, except any that an order of spins or orbitals brings, so the crystal may be unstable against one.", "The values with spin–orbit coupling rest on a further run, with no atom moved. All the others leave it out. In our tests on four compounds of Pb, formation energies lay 0.12 eV per atom below measured enthalpies on average without the coupling, and 0.03 below with it.", "The hull is built from a list of measured and predicted phases of these elements, in the same method. Most of those were relaxed by a learned potential and then loosely by DFT, which in a few left the potential's cell as it was.", "In our tests the cohesive energies of 22 transition metals missed by 0.4 eV per atom on average, and a compound carries its elements' errors in proportion.", "Without spin–orbit coupling, which lowers free atoms of Tl, Pb, Bi and Po, the cohesive energy is too high.", "The states at the Fermi level are averaged over about 0.1 eV.", "A label such as Bi1 counts that element's sites, in the structure's order.", "The formation energy is relative to ferromagnetic fcc Ni, fcc Au and rhombohedral Bi."], "caution": "Some of these results are doubtful; see the notes after them.", "structure": {"cell": {"a": 15.575, "b": 4.083, "c": 7.696, "beta": 92.59}, "sites": [["Ni", "4i", 0.206, 0, 0.0602], ["Au", "4i", 0.4017, 0, 0.4632], ["Bi", "4i", 0.0734, 0, 0.2775], ["Bi", "4i", 0.2448, 0, 0.7158], ["Bi", "4i", 0.3898, 0, 0.0839]], "relaxed_in": "r²SCAN", "before_relaxation": {"source": "a calculated one from the Alexandria database", "space_group": "C2/m", "cell": {"a": 15.459, "b": 4.116, "c": 7.788, "beta": 91.99}, "sites": [["Ni", "4i", 0.2067, 0, 0.0611], ["Au", "4i", 0.4028, 0, 0.4572], ["Bi", "4i", 0.0697, 0, 0.2803], ["Bi", "4i", 0.2457, 0, 0.7109], ["Bi", "4i", 0.3917, 0, 0.0777]]}}, "values": {"formation_energy_eV_per_atom": 0.025, "energy_above_hull_meV_per_atom": 30, "cohesive_energy_eV_per_atom": 2.96, "band_gap_eV": 0.0, "states_at_fermi_level_per_eV_per_atom": 0.39, "unenhanced_sommerfeld_coefficient_mJ_per_K2_per_mol_of_atoms": 0.91, "density_g_per_cm3": 11.99, "volume_Å3_per_atom": 24.45, "magnetic_order": "none", "formation_energy_with_spin_orbit_eV_per_atom": 0.083, "band_gap_with_spin_orbit_eV": 0.0, "states_at_fermi_level_with_spin_orbit_per_eV_per_atom": 0.39, "dimensions_of_bonding": 3, "is_polar": false, "nearest_neighbours_Å": {"Ni–Ni": 2.65, "Ni–Bi": 2.72, "Au–Bi": 2.87}, "neighbours": {"Ni": "2 Ni at 2.65 Å and 7 Bi at 2.72 to 2.86 Å", "Au": "8 Bi at 2.87 to 3.70 Å and 1 Au at 3.09 Å", "Bi1": "1 Ni at 2.72 Å, 4 Au (2 at 2.87 and 2 at 3.70 Å) and 4 Bi (2 at 3.49 and 2 at 3.52 Å)", "Bi2": "3 Ni (1 at 2.75 and 2 at 2.76 Å), 3 Au (1 at 3.19 and 2 at 3.32 Å) and 2 Bi at 3.35 Å", "Bi3": "3 Ni (2 at 2.73 and 1 at 2.86 Å), 1 Au at 2.92 Å and 2 Bi at 3.35 Å"}, "lowest_mixture_of_other_formulas": [{"formula": "AuBi", "space_group": "P6_3/mmc", "share_of_atoms": 0.4, "formation_energy_eV_per_atom": -0.012, "structure_is_from": "Alexandria"}, {"formula": "Bi", "share_of_atoms": 0.4}, {"formula": "Ni", "share_of_atoms": 0.2}], "energy_above_that_mixture_meV_per_atom": 30}, "notes_on_the_results": {"notes": ["Another structure of this formula, one from Alexandria in space group P2_1/m, lies 9 meV per atom below the crystal. That structure has a formation energy of 0.016 eV per atom and 25.1 Å³ per atom, and is listed with 10 atoms in its primitive cell. On its own mesh of k-points, that structure's gap is zero in r²SCAN.", "No lower state came from starting with parallel or opposed spins."]}, "run_times": {"relaxation_and_ground_state": ["The learned potential PET-OMat, first guess at the structure, which DFT may not use (10 atoms): 10 s on 4 vCPUs (AMD EPYC).", "r²SCAN single point, 5 runs (10 atoms): from 25 s (150 k-points, light settings) to 35 s (48 k-points, spin-polarised) on 4 vCPUs (Intel Xeon), summing to 2.5 min.", "r²SCAN single point, 9 runs: from 11 s (10 atoms, 150 k-points, spin-polarised, light settings) to 99 s (20 atoms, 96 k-points, spin-polarised, light settings) on 16 vCPUs, summing to 4.3 min.", "r²SCAN relaxation (10 atoms, 162 k-points, 6 steps): 20 s on 16 vCPUs (Intel Xeon).", "r²SCAN single point with band energies (10 atoms, 200 k-points, bands at 282 k-points): 21 s on 16 vCPUs (Intel Xeon).", "r²SCAN single point with density of states (10 atoms, 80 k-points, 640-point k-mesh for the density of states): 8 s on 16 vCPUs (AMD EPYC).", "r²SCAN+SOC single point with density of states (10 atoms, 80 k-points, 640-point k-mesh for the density of states): 30 s on 16 vCPUs (AMD EPYC).", "Together these used 1.7 vCPU-hours."]}}